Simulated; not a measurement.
{"what": "Modifying a surface, as before an etch: added S, on bare Au(100)", "coverage": "4 S atoms in the cell, which is 3.0 per nm², or 1/4 for each (1×1) cell of the unreconstructed face", "series": "The coverage changes, through 1, 4, 8, 12, 16 and 24 in the cell.", "method": "Plane-wave PAW DFT in our DFT code, with a smooth cutoff centred on 570 eV, a Γ-centred 3×3 mesh, a dipole correction, and Gaussian smearing of 0.2 eV, extrapolated to zero. Slabs and gases were relaxed in r²SCAN+rVV10. RPBE and rev-vdW-DF2 are single points on the r²SCAN+rVV10 structures and lattice, and of those only rev-vdW-DF2 has dispersion. The cell keeps the untreated lattice, so a modified layer can be strained. Energies have no zero-point, thermal or spin–orbit terms, and none is a barrier. Each slab's energy had a search for lower electronic states, spin-polarised ones included. Each gas is the lowest of a few shapes, in each functional's own lowest spin, which needn't be the measured ground state.", "starting_surface": "Au₈₀, over 134.5 Å². The slab was cut from the bulk crystal, with 5 atomic layers. The lowest 2 are held at the bulk's places. It lacks any reconstruction that needs a larger cell or another number of atoms, which the real clean face can have.", "search": "Basin hopping with short anneals, on the learned potentials PET-MAD-XS and PET-MAD-S (1.6), which have no spin, tried 8,616 structures, with the added atoms on the surface, in its bonds and beneath it. The lowest structures with other added elements were also tried here, first on a learned potential. The surface's own atoms could move, but none was added or lost. A structure didn't count if a molecule had come off, if two like added atoms had bonded, if one lay among the held atoms, or if it stood over 6 Å above the starting top. DFT calculated 16 of them and relaxed 14, with PET-MAD-S choosing the optimiser's steps. DFT ranked them without spin, apart from the few that had a search for lower states. The lowest in this cell needn't be the real surface's form, nor one that it can reach.", "known_errors": "This kind's check against measurements passed for structures, and missed for energies and levels. In r²SCAN+rVV10, 25 bond lengths of adatoms on metals, Si and Ge were off by a mean 1.3% (0.03 Å), and the commonest site was right in all 30 layers, though for I on Ni(100) the lowest structure was a rebuilt one, and not the measured overlayer. It overbound H, O, Cl and I on metals by a mean 12% of the bond to the free atom (0.41 eV in 14 cases, against a mark of 8%), and by 28% in the four with a halogen. On those 14, rev-vdW-DF2 erred by 12% and RPBE by 5%. They take the lowest calculated coverage, which can be below the measured one. In r²SCAN+rVV10, eight changes of a work function, ionisation energy or electron affinity were off by a mean 38% (0.51 eV, against a mark of 25%), and 11 of 12 measured signs were right. The largest error was 87% (2.6 eV), for O on diamond, where the search found a rebuilt layer that the real surface needn't have. Against nine measured enthalpies of reactions among main-group gases, the bare electronic energies were off by a mean 2% (0.16 eV) in r²SCAN+rVV10, 8% in RPBE, 5% in rev-vdW-DF2 and 2% in HSE06. Against four of tungsten's fluorides, which also lack spin–orbit coupling, r²SCAN+rVV10 overbound by a mean 7% (0.9 eV). Removal energies haven't been checked against measurements, and aren't etch rates. They can jump by several eV between coverages, with how well the hole heals. Of about 1,600 whose remaining atoms another calculation also reached, a fifth were over 10% lower with the rest in its lowest known form. RPBE's removal energies can be far below the others'. In one test each on Si, TiN and HfO₂, relaxing the slabs in RPBE at its own volume raised them by 1, 5 and 19% (up to 0.65 eV), which closed under a fifth of that difference. A second search, twice as hard and from another seed, ended over 0.05 eV a cell above or below the first in 3 of 78 plain overlayers, and in 33 of 76 rebuilt layers. Those 33 differed by a median 3% of the mean reaction energy (0.04 eV), and four by over 10%. On the same structures and one k-point, VASP differed from our DFT code by a mean 0.7% in both 173 reaction energies (0.01 eV) and 100 removal energies (0.03 eV).", "lowest_structure_in_r²SCAN+rVV10": "The added atoms lie on the surface, and break none of its back bonds.", "reaction_energies_eV (negative is downhill)": [{"reaction": "1/2 S₂(g) → S(surface)", "mean_from_the_starting_surface": {"r²SCAN+rVV10": -1.54, "RPBE": -0.85, "rev-vdW-DF2": -1.38}, "methods_on_its_sign": "they agree", "mean_from_1_to_4_in_the_cell": {"r²SCAN+rVV10": -1.56, "RPBE": -0.88, "rev-vdW-DF2": -1.4}}, {"reaction": "S(g) → S(surface)", "mean_from_the_starting_surface": {"r²SCAN+rVV10": -3.96, "RPBE": -3.19, "rev-vdW-DF2": -3.84}, "methods_on_its_sign": "they agree"}, {"reaction": "H₂S(g) → S(surface) + H₂(g)", "mean_from_the_starting_surface": {"r²SCAN+rVV10": -0.72, "RPBE": -0.08, "rev-vdW-DF2": -0.61}, "methods_on_its_sign": "they agree"}], "taking_off_an_atom": {"about": "The energy to take one atom of the surface into the gas, alone or with ligands from within 5 Å. PET-MAD-S ranked up to 12 unlike atoms that have enough within that reach, mostly with only their own and the nearest others, and DFT relaxed what the easiest of those left behind. That had no further search, so each value is an upper bound on its reaction's energy in this cell. A lone atom was taken from a modified site. Bonds and moves are net changes, since a like atom can drop into the hole. Only these products were tried.", "from_this_surface": [{"leaves_as": "Au(g)", "its_unpaired_electrons_in_r²SCAN+rVV10": 1, "energy_eV": {"r²SCAN+rVV10": 4.01, "RPBE": 2.44, "rev-vdW-DF2": 3.54}, "methods_on_the_sign": "they agree", "bonds_cut": {"Au–Au": 8, "Au–S": 1}, "atoms_tried": 1, "largest_move_of_the_rest_Å": 0.37}], "from_the_starting_surface": [{"leaves_as": "Au(g)", "its_unpaired_electrons_in_r²SCAN+rVV10": 1, "energy_eV": {"r²SCAN+rVV10": 4.23, "RPBE": 2.85, "rev-vdW-DF2": 3.81}, "methods_on_the_sign": "they agree", "bonds_cut": {"Au–Au": 8}, "atoms_tried": 1, "largest_move_of_the_rest_Å": 0.12}]}, "the_modified_layer": {"about": "All in r²SCAN+rVV10, as means over each group. For the surface's own atoms, two numbers are the values before and after the modification. Bonds are judged by distance. A back bond joins two of the starting surface's atoms, other than H and terminal groups, and counts as broken once it's 25% longer or another atom has gone into it. ICOHP (more negative for a stronger covalent bond, and not a bond energy) and the bond order ICOBI come from our DFT code's own, still provisional projection, and compare only between bonds of the same elements. Bader's charges are left out where their basins are in doubt. Löwdin's depend on the projection, and show only trends.", "added_atoms": [{"atoms": "4 S, bonded to 4 Au", "height_over_those_Å": 1.34, "Bader_charge_e": -0.33, "Löwdin_charge_e": -0.53, "S–Au": {"length_Å": 2.486, "ICOHP_eV": -1.84, "ICOBI": 0.31}}], "lowest_and_highest_added_atom_over_the_starting_top_Å": [1.39, 1.39], "mean_distance_to_the_nearest_like_added_atom_Å": {"S": 5.8}, "the_surface's_atoms": [{"atoms": "16 Au, bonded to 1 S of the added atoms", "rise_Å": 0.06, "Bader_charge_e": [-0.05, 0.07], "change_of_Löwdin_charge_e": 0.19, "back_bonds_an_atom": {"before": 8.0, "kept": 8.0}, "kept_back_bonds": {"to": "Au", "length_Å": [2.891, 2.914], "ICOHP_eV": [-0.71, -0.65], "ICOBI": [0.116, 0.099]}}], "broken_back_bonds_in_the_cell": 0}, "levels_eV": {"work_function_before_and_after": {"r²SCAN+rVV10": [5.12, 5.31], "RPBE": [4.85, 5.04], "rev-vdW-DF2": [5.31, 5.39]}, "its_change": {"r²SCAN+rVV10": 0.19, "RPBE": 0.19, "rev-vdW-DF2": 0.09}}, "other_structures": {"others_that_r²SCAN+rVV10_relaxed_to_within_0.01_to_0.2_eV_a_cell": 2, "some_with_other_sites_or_bonds (which needn't be the next lowest)": [{"r²SCAN+rVV10_energy_above_this_one_eV_a_cell": 0.16, "added_atoms": "3 S bonded to 3 Au; 1 S bonded to 4 Au. Broken bonds of the surface's own: 4. New ones: 2."}]}, "structure": {"about": "Relaxed in r²SCAN+rVV10, in Cartesian Å, and without its 48 deepest atoms.", "cell": [[11.597, 0.0, 0.0], [0.0, 11.597, 0.0], [0.0, 0.0, 28.0]], "added": ["S 8.70 2.90 11.58", "S 8.70 8.70 11.58", "S 2.90 8.70 11.58", "S 2.90 2.90 11.58"], "others": ["Au 7.22 7.22 10.24", "Au 1.42 1.42 10.24", "Au 7.22 1.42 10.24", "Au 1.42 10.18 10.24", "Au 7.22 4.38 10.24", "Au 1.42 4.38 10.24", "Au 10.18 7.22 10.24", "Au 1.42 7.22 10.24", "Au 7.22 10.18 10.24", "Au 4.38 1.42 10.24", "Au 10.18 1.42 10.24", "Au 4.38 4.38 10.24", "Au 4.38 7.22 10.24", "Au 4.38 10.18 10.24", "Au 10.18 4.38 10.24", "Au 10.18 10.18 10.24", "Au 5.80 5.80 8.28", "Au 5.80 0.00 8.28", "Au 11.60 0.00 8.28", "Au 11.60 5.80 8.28", "Au 8.70 5.80 8.13", "Au 2.90 0.00 8.13", "Au 5.80 8.70 8.13", "Au 5.80 2.90 8.13", "Au 11.60 2.90 8.13", "Au 11.60 8.70 8.13", "Au 2.90 5.80 8.13", "Au 8.70 0.00 8.13", "Au 8.70 8.70 8.06", "Au 8.70 2.90 8.06", "Au 2.90 2.90 8.06", "Au 2.90 8.70 8.06"]}, "run_times": ["r²SCAN+rVV10 relaxation of the starting surface in our DFT code, with other functionals' single points (80 atoms): 1,830 s on 16 vCPUs (AMD EPYC).", "r²SCAN+rVV10 relaxations of a gas in our DFT code, with other functionals' single points, 5 runs (1 to 3 atoms): 29 to 671 s each on 8 vCPUs (AMD EPYC).", "relaxations with the treatment undone, on the learned potential PET-MAD-S (1.6): 18 s on 32 vCPUs (AMD EPYC).", "r²SCAN+rVV10 relaxations of the surfaces that products leave behind, in our DFT code, with other functionals' single points, 2 runs (79 to 83 atoms): 999 to 1,243 s each on 32 vCPUs (AMD EPYC).", "basin hopping on the learned potentials PET-MAD-XS and PET-MAD-S (1.6), 2 runs (84 atoms): 662 to 783 s each on 16 vCPUs (AMD EPYC).", "r²SCAN+rVV10 relaxations of a coverage's candidates in our DFT code, with other functionals' single points (84 atoms): 4,657 s on 32 vCPUs (AMD EPYC).", "relaxations with a learned potential, and not DFT (84 atoms): 3 s on one shared H100."]}